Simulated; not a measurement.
{"formula": "RbAu(IO3)4", "space_group": "C2", "property": "refractive index and optical absorption", "method": {"name": "r²SCAN by independent particles, moved to HSE06's gap, without excitons, local fields, phonons or spin–orbit coupling", "program": "dft", "known_error": "In our tests on 54 crystals with direct gaps over 1.2 eV, it missed the refractive index measured below the gap by 3% on average, while Abbe numbers were about a quarter too high, and absorption near the edge was often only half the measured."}, "notes": ["Local fields, which are strong in a molecule or a molecular ion, would lower the index most along its bonds, and can halve the birefringence. If p, d or f levels of Au and I form a band edge, spin–orbit coupling mixes them, which can brighten a weak or forbidden transition, though not one that parity forbids.", "The onsets share the error of HSE06's gap. In our tests on 150 semiconductors to which it gave 1 to 4 eV, HSE06 missed the measured gap by 0.3 eV on average, and was up to about 1 eV too narrow in ionic ones.", "Coordinates of k are in the reciprocal axes of the conventional cell.", "The remaining notes are on the crystal's structure and ground state.", "In our tests on compounds of Rh, Ir, Pd, Pt or Au with oxygen or a halogen, the gap in r²SCAN was typically 30 to 50% narrower than HSE06's, which may itself be too wide."], "structure": {"cell": {"a": 13.637, "b": 5.549, "c": 8.395, "beta": 108.8}, "sites": [["Rb", "2a", 0, 0.0008, 0], ["Au", "2b", 0, 0.1697, 0.5], ["I", "4c", 0.1544, 0.4753, 0.3453], ["I", "4c", 0.1782, 0.4261, 0.833], ["O", "4c", 0.0297, 0.5481, 0.1996], ["O", "4c", 0.1007, 0.1513, 0.7307], ["O", "4c", 0.1185, 0.1665, 0.409], ["O", "4c", 0.15, 0.6371, 0.5292], ["O", "4c", 0.199, 0.3009, 0.04], ["O", "4c", 0.2025, 0.8355, 0.1973]], "relaxed_in": "r²SCAN", "starting_structure": "a measured one from the Crystallography Open Database"}, "values": {"refractive_index_at_long_wavelengths": 2.03, "electronic_permittivity": 4.1, "refractive_index_at_589_nm": 2.09, "refractive_index_at_589_nm_by_polarisation": {"along b": 1.97, "at 3° from a": 2.11, "nearly perpendicular to the ab plane": 2.21}, "birefringence_at_long_wavelengths": 0.209, "birefringence_at_589_nm": 0.24, "abbe_number": 20, "onset_of_direct_absorption_at_1_per_μm_eV": 3.76, "onset_above_band_gap_eV": 0.02, "onset_of_direct_absorption_at_10_per_μm_eV": 3.92, "direct_absorption_at_589_nm_per_μm": 0, "efficiency_of_an_ideal_solar_cell_0.5_μm_thick_by_direct_absorption_percent": 0.4}, "ground_state": {"method": "r²SCAN", "program": "dft", "energy_above_hull_meV_per_atom": 0, "magnetic_order": "none"}, "notes_on_the_results": {"notes": ["Every transition is moved up by 1.04 eV, which makes the least direct gap 3.75 eV, as in HSE06. The band gap in HSE06 is 3.73 eV, and without phonons nothing is absorbed between the two.", "The transition across r²SCAN's least direct gap, at the zone-boundary point k = (0.5, 0.5, 0), is weak: its Kane energy 2|p|²/m is 0.02 eV, as a mean over polarisations. The first transition at that point whose mean Kane energy is 1 eV or more lies 2.72 eV higher.", "The polarisations' onsets lie close together: their spread, from where one reaches 1 per μm to where all do, is 0.02 eV.", "Up to 11 eV, the mean ε₂, smoothed, has peaks of 1.3 at 4.0 eV, 1.8 at 4.5 eV, 5.0 at 5.4 eV and 5.1 at 6.7 eV."]}, "run_times": {"this_property": ["HSE06 single point with band energies (18 atoms, 36 k-points, bands at 5 k-points): 53 s on 16 vCPUs (AMD EPYC).", "r²SCAN single point with independent-particle optics, 2 runs (18 atoms, 50 k-points): 41 s (1 k-point for the optics, 31 empty bands) and 7.7 min (61 empty bands) on 4 vCPUs (AMD EPYC).", "Together these used 48 vCPU-minutes."]}}